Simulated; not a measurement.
{"formula": "Sc4Pd2AuZn", "space_group": "R-3m", "property": "surface energy and work function", "of": {"face": "(1 0 -1 1)", "termination": "half a plane of Zn, with Sc at 0.50 Å beneath it as cut"}, "method": {"name": "r²SCAN on a slab", "program": "dft", "known_error": "In our r²SCAN tests, work functions were 0.2 eV too low on average and up to 0.7 (37 faces of 16 crystals), and five elements' mean surface energies within 21% of measurement; compounds' are untested."}, "notes": ["The surface stress is rough: in our test on one face of a metal, it went from 0.8 to 1.9 N/m with the mesh and the thickness.", "The cut leaves half of one plane on each side, and a face that ends in a whole plane can have very different values.", "The cut breaks 16.3 Sc–Pd (2.84 to 2.92 Å), 13.6 Sc–Sc (3.32 to 3.34 Å), 10.9 Sc–Zn (2.88 to 2.89 Å), 8.1 Pd–Zn (3.26 Å), 5.4 Pd–Au (3.40 Å) and 5.4 Sc–Au (2.88 Å) bonds per nm², for the two new faces together.", "The slab is bare and stoichiometric. A learned potential (PET-OMat) chose its cut and starting positions, from which r²SCAN relaxed it. A reconstruction may have been missed, and no other thickness was tried.", "The values leave out spin–orbit coupling."], "caution": "Some of these results are doubtful; see the notes after them.", "values": {"surface_energy_J_per_m2": 1.45, "work_function_eV": 3.42, "tensile_surface_stress_averaged_over_directions_N_per_m": 0.9, "outer_atoms_move_out_from_slab_middle_A": {"Zn": -0.09}}, "structure": {"cell": {"a": 4.696, "c": 23.162}, "sites": [["Sc", "6c", 0, 0, 0.1247], ["Sc", "6c", 0, 0, 0.3753], ["Pd", "6c", 0, 0, 0.2448], ["Au", "3a", 0, 0, 0], ["Zn", "3b", 0, 0, 0.5]], "relaxed_in": "r²SCAN", "starting_structure": "a calculated one from the Alexandria database", "slab": {"atoms": 48, "thickness_A": 12.0, "surface_cell": {"a": 8.18, "b": 9.39, "gamma": 73.3}}}, "ground_state": {"method": "r²SCAN", "program": "dft", "energy_above_hull_meV_per_atom": 16, "magnetic_order": "none"}, "notes_on_the_results": {"notes": ["Relaxing forms new Au–Zn bonds of 2.69 Å.", "It moves Zn atoms by up to 2.7 Å, so the values are of a face that has rearranged, and may no longer end as it was cut.", "Another cut of this face gives 1.54 J/m², as the mean of its two sides."]}, "run_times": {"this_property": ["The learned potential PET-OMat, first guess at the structure, which DFT may not use (8 atoms): 10 s on 4 vCPUs (Intel Xeon).", "The learned potential PET-OMat, screening and relaxations of candidate slabs, 3 runs (at most 112 atoms): from 41 s (1 face) to 2.2 min (15 faces) on 16 vCPUs (Intel Xeon), summing to 3.6 min.", "r²SCAN relaxation in a fixed cell, 5 runs (cell with vacuum): from 18 s (16 atoms, 64 k-points, 4 steps) to 2.4 min (48 atoms, 20 k-points, 10 steps) on 16 vCPUs (AMD EPYC), summing to 4.9 min.", "r²SCAN single point, 9 runs: from 14 s (16 atoms, 144 k-points, cell with vacuum) to 4.8 min (48 atoms, 42 k-points, cell with vacuum) on 16 vCPUs, summing to 11 min.", "r²SCAN single point (8 atoms, 1,296 k-points): 38 s on 4 vCPUs (AMD EPYC).", "Together these used 5.4 vCPU-hours.", "These runs were for 5 cuts of its faces together."]}}